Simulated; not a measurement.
{"formula": "Rb2NaAl6F21", "space_group": "C2", "property": "point defect", "of": {"defect": "Ba on Rb's site"}, "method": {"name": "r²SCAN supercell at one k-point, searched from several starting structures in PBEsol, corrected for its size, and set against HSE06's band edges", "program": "VASP 6.6.1, with our DFT code for the band edges and the permittivity, and pydefect 0.10.1 for the correction"}, "notes": ["The remaining notes are on the crystal's structure and ground state.", "The gap of a halide in r²SCAN is typically 25 to 35% too narrow, by our tests."], "caution": "Some of these results are doubtful; see the notes after them.", "structure": {"cell": {"a": 12.044, "b": 6.975, "c": 10.149, "beta": 113.2}, "sites": [["Rb", "4c", 0.1368, 0, 0.9067], ["Na", "2a", 0, 0.4787, 0], ["Al", "4c", 0.0635, 0.4651, 0.6909], ["Al", "4c", 0.1867, 0.2154, 0.31], ["Al", "4c", 0.1867, 0.716, 0.307], ["F", "2b", 0, 0.5127, 0.5], ["F", "4c", 0.0347, 0.6489, 0.2861], ["F", "4c", 0.0526, 0.2839, 0.3397], ["F", "4c", 0.1075, 0.2239, 0.1252], ["F", "4c", 0.1231, 0.4222, 0.8757], ["F", "4c", 0.1402, 0.717, 0.12], ["F", "4c", 0.1454, 0.9647, 0.3118], ["F", "4c", 0.1603, 0.2833, 0.6641], ["F", "4c", 0.1754, 0.6495, 0.712], ["F", "4c", 0.2308, 0.4656, 0.3133], ["F", "4c", 0.2305, 0.7045, 0.4989]], "relaxed_in": "r²SCAN", "starting_structure": "a measured one from the Crystallography Open Database"}, "values": {"host_band_gap_eV": 9.56, "stable_charges": [1, 0], "further_charges_may_be_stable": true, "transition_levels": [{"charges": "+1/0", "above_valence_band_eV": 8.31, "below_conduction_band_eV": 1.25, "kind": "electron localised at the defect"}], "formation_energy_with_fermi_level_at_valence_band_top_eV": {"+1": -6.37, "0": 1.94}, "formation_energy_with_fermi_level_in_mid_gap_eV": -1.59, "growth_for_these_energies": {"favours_the_defect": "most", "chemical_potentials_from_elements_at_0_K_eV": {"Ba": -2.68, "Rb": -1.34}, "in_equilibrium_with": ["elemental Al", "solid AlF₃ from the Materials Project", "solid Rb₂NaAl₃F₁₂ from the Materials Project", "solid BaAlF₅ from the Materials Project", "solid NaBaAl₂F₉ (structure by analogy)"]}, "unpaired_electrons": {"+1": 0, "0": 1}, "capture_of_a_carrier": {"charge_before": 0, "captures": "hole", "zero_phonon_line_eV": 8.31, "relaxation_energy_eV": 1.17, "mean_phonon_energy_meV": 48, "huang_rhys_factor": 24.2, "classical_barrier_to_nonradiative_capture_eV": 10.9, "emission_peak_if_radiative_eV": 7.14, "emission_width_at_300_K_eV": 0.65}}, "ground_state": {"method": "r²SCAN", "program": "our DFT code", "energy_above_hull_meV_per_atom": 1, "magnetic_order": "none"}, "notes_on_the_results": {"notes": ["By its imaginary polar vibration the perfect crystal would distort at 0 K, and these numbers are for the undistorted form.", "Charges from +1 to −1 were calculated, in a supercell of 90 atoms whose images lie 10.1 Å apart. There, at one mean-value k-point, away from Γ, VASP relaxed ten defect structures with PBEsol, and then, with r²SCAN, the best at each charge that the defect held. A relaxation stops, often at its first step in the second functional, once it is predicted to gain under 4 meV more in the first or 8 meV in the second, and that gain is counted. One that runs out of steps may have up to 50 meV left. The size correction (after Kumagai and Oba) uses a static permittivity taken as 4.8 to 11.6 by axis. In our DFT code's perturbation theory with r²SCAN a polar vibration is imaginary, at 26i cm⁻¹, so the crystal has no static permittivity of its own, and that vibration is taken as real and very soft.", "Aligned by the mean electrostatic potential, HSE06's valence-band top lies 1.14 eV below r²SCAN's, and its conduction-band bottom 0.19 eV above r²SCAN's, whose gap is 8.24 eV with the supercell's settings. Unless it is said below, a deep level stays put while those edges move, so its depth changes by that edge's shift.", "At the level (+1/0) the electron is localised on a single Ba (one with 11 F neighbours). Its energy is taken from the orbital that it fills, in the distorted cell with that orbital empty, since r²SCAN would spread it out, and moves with the conduction-band bottom from r²SCAN to HSE06. It isn't known whether the defect can turn negative, since no starting structure put a second electron into the first one's distortion.", "At a charge of +1, it has 12 F at 2.65 to 3.42 Å, where Rb had 12 F at 2.85 to 3.30 Å. At a charge of 0 the defect has the localised electron. 75% of its orbital is on one Ba, with 11% on one Rb nearby. The Ba's 11 bonds to F, of 2.65 to 3.36 Å, change by between −0.05 and +0.33 Å. The Ba moves 0.32 Å relative to those neighbours.", "These energies put the crystal 1 meV per atom above its competing phases of other formulas, which is within the functional's error, so it is taken as level with them, which narrows the chemical potentials' range or fixes them.", "At a charge of 0 the defect can capture a hole from the valence-band top, which frees 8.31 eV. The atoms then move, by 4.7 amu^½ Å in mass-weighted distance, and give 1.17 eV to phonons, so the emission peaks at 7.14 eV. Of that relaxation, 0.67 eV is the correction for the cell's size, mostly for the ions' polarisation beyond it. The motion and its forces are only those within the cell. By the forces that set off that motion, the phonons' mean energy is 48 meV, and so the Huang–Rhys factor is 24. That makes the band 0.56 eV wide at half its height in the cold, and 0.65 eV at 300 K. The two states' parabolas cross 10.9 eV up, which is the classical barrier to capture without light. Any error in HSE06's gap passes into these energies. Stiff modes rule the phonons' mean energy, so the Huang–Rhys factor is a lower bound. The hole is taken from its band's edge, though by this method it first traps itself in this crystal, by 1.97 eV, which would lower the zero-phonon line by as much. In our tests in GaN, this method's emission peaks were 0.15 to 0.9 eV too low.", "At a charge of −1 the extra electrons spread widely from each of the search's usual starting structures that settled in PBEsol, whose conduction band lies too low. So four distorted starting structures were relaxed again at a k-point where that band lies 0.80 eV higher. None gave a settled structure with those electrons localised in the gap. A DX centre isn't ruled out.", "F₂ is taken as no richer than at 1000 K and 1 bar, and all else is at 0 K. With the Fermi level less than 6.37 eV above the valence-band top its energy is below zero, so it would form until it had pushed the Fermi level back.", "Only the nearest neighbours are listed, so longer bonds may be left out. HSE06 often makes so wide a gap too narrow, by a few tenths of an eV or, in the widest, by over 2 eV, so levels may lie further from one edge or both than is given, and one just inside the true gap may be missed. The edges' error also passes into the formation energies of charged states, and of those with a shallow or localised carrier."], "on_the_method": {"known_error": "Twenty donors' levels were 0.15 eV from measured ones on average, but the seven deeper than 0.1 eV were 0.4 off and the worst 1.4; formation energies were 0.5 eV off for Schottky and Frenkel pairs, nearly all in halides, and a like calculation of neutral oxygen vacancies was 0.8 eV off."}}, "run_times": {"this_property": ["Our DFT code, r²SCAN single point (30 atoms, 24 k-points): 17 s on 4 vCPUs (Intel Xeon).", "Our DFT code, HSE06 single point with band energies (30 atoms, 15 k-points, bands at 1 k-point): 96 s on 16 vCPUs (AMD EPYC).", "Our DFT code, r²SCAN single point with band energies (30 atoms, 63 k-points, bands at 4 k-points): 12 s on 16 vCPUs (AMD EPYC).", "Our DFT code, r²SCAN DFPT Γ-point phonons, permittivity and Born charges with their ground state (30 atoms, 24 k-points, further k-points of its own for the field's response): 72 s on 16 vCPUs (AMD EPYC).", "pydefect, finite-size charge corrections, 17 runs: 2 to 6 s each on 4 vCPUs, summing to 43 s.", "Its runs, timed or not, include those on the perfect crystal, and any on an element, but not those behind its hull of competing phases."]}}